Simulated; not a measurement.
{"formula": "LaRhPdAu", "space_group": "Pmmm", "property": "Bader charges", "method": {"name": "r²SCAN, with Bader's analysis of the density", "program": "our DFT code", "known_error": "In our tests on over 100 crystals, our DFT code's and VASP's mean charges of an element differed by 0.01 e in the median, and by about 0.3 e at most, in perchlorates, where our DFT code's match a calculation with all the electrons."}, "notes": ["A Bader charge is not an oxidation state: in a salt it's usually smaller, and in an alloy it also counts how the atoms share the space.", "Our own script averages the atoms' charges, and gives any maximum of the density on a bond between two like atoms of a non-metal or metalloid to those atoms.", "Electrons between the atoms, as in an electride, count as an atom's unless the density has a maximum there.", "The values leave out spin–orbit coupling."], "structure": {"cell": {"a": 3.952, "b": 4.254, "c": 4.482}, "sites": [["La", "1a", 0, 0, 0], ["Rh", "1f", 0.5, 0.5, 0], ["Pd", "1d", 0.5, 0, 0.5], ["Au", "1g", 0, 0.5, 0.5]], "relaxed_in": "r²SCAN", "starting_structure": "a calculated one from the Alexandria database"}, "values": {"mean_charges_e": {"La": 1.45, "Rh": -0.49, "Pd": -0.38, "Au": -0.58}, "mean_basin_volumes_Å3": {"La": 17.9, "Rh": 18.6, "Pd": 18.0, "Au": 20.7}}, "ground_state": {"method": "r²SCAN", "program": "our DFT code", "energy_above_hull_meV_per_atom": 64, "magnetic_order": "none"}, "run_times": {"this_property": ["Our DFT code, r²SCAN single point with Bader charges (4 atoms, 2,808 k-points): 40 s on 4 vCPUs (AMD EPYC)."]}}